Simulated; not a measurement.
{"formula": "Ag2GeO3", "space_group": "Cmc2_1", "property": "Seebeck coefficient against doping and temperature", "of": {"carriers": "electrons"}, "method": {"name": "Boltzmann equation at a constant relaxation time, on HSE06's bands with spin–orbit coupling, as our own script fitted them to its levels and r²SCAN's", "program": "The DFT code and BoltzTraP2 26.3.1", "known_error": "In our tests on 16 doped crystals with gaps under 1 eV in r²SCAN, it missed 66 measured coefficients by 20 μV/K in the median, and nine in ten by under 70."}, "notes": ["BoltzTraP2 interpolated the bands from 164 k-points that symmetry leaves distinct, and misses further points near the edges by about 2 meV.", "Each mass is that of one parabolic band with as many electrons and the same conductivity or Seebeck coefficient.", "The values without an axis are for grains of all orientations side by side.", "While one sign of carrier conducts, the coefficient depends on how the relaxation time changes with energy, and not on its length. The second set of values has scattering in proportion to the density of states, which in doped crystals missed measurements by more, nearly always falling short, and sometimes had the wrong sign.", "The highest power factor is sought among the dopings of 10¹⁷ to 10²¹ per cm³ that give the coefficient the carriers' own sign, and leave the Fermi level within 0.5 eV of the gap.", "Doping only moves the Fermi level in the static crystal's bands, which is crude at 10²¹ per cm³. Phonon drag and polarons are left out, and whether the crystal can be so doped or so heated isn't calculated.", "The remaining notes are on the crystal's structure and ground state.", "r²SCAN puts Cu's and Ag's filled d levels too high, so such a compound's gap is typically 0.8 to 1.5 eV too narrow, and can close."], "caution": "Some of these results are doubtful; see the notes after them.", "values": {"net_doping_per_cm3": [1e+18, 1e+19, 1e+20, 1e+21], "seebeck_coefficient_microvolt_per_K": {"300 K": [-364, -178, -51, null], "600 K": [-455, -261, -98, null], "900 K": [-507, -313, -137, null]}, "seebeck_coefficient_with_scattering_by_density_of_states_microvolt_per_K": {"300 K": [-314, -137, -29, null], "600 K": [-404, -213, -62, null], "900 K": [-456, -261, -92, null]}, "seebeck_coefficient_by_axis_microvolt_per_K": {"a": {"300 K": [-364, -177, -51, null], "600 K": [-454, -260, -97, null], "900 K": [-505, -312, -136, null]}, "b": {"300 K": [-366, -180, -52, null], "600 K": [-457, -263, -99, null], "900 K": [-510, -315, -138, null]}, "c": {"300 K": [-363, -177, -51, null], "600 K": [-453, -259, -97, null], "900 K": [-506, -311, -136, null]}}, "conductivity_over_relaxation_time_1e18_per_ohm_m_s": {"300 K": [0.077, 0.76, 7.0, null], "600 K": [0.074, 0.73, 6.9, null], "900 K": [0.071, 0.71, 6.7, null]}, "conductivity_over_relaxation_time_by_axis_1e18_per_ohm_m_s": {"a": {"300 K": [0.059, 0.58, 5.3, null], "600 K": [0.056, 0.56, 5.2, null], "900 K": [0.054, 0.54, 5.0, null]}, "b": {"300 K": [0.09, 0.9, 8.5, null], "600 K": [0.088, 0.88, 8.4, null], "900 K": [0.086, 0.85, 8.2, null]}, "c": {"300 K": [0.081, 0.79, 7.2, null], "600 K": [0.077, 0.76, 7.0, null], "900 K": [0.074, 0.73, 6.8, null]}}, "undoped_seebeck_coefficient_microvolt_per_K": {"600 K": -780, "900 K": -544}, "undoped_seebeck_coefficient_with_scattering_by_density_of_states_microvolt_per_K": {"600 K": -1008, "900 K": -675}, "undoped_seebeck_coefficient_by_axis_microvolt_per_K": {"a": {"600 K": -482, "900 K": -359}, "b": {"600 K": -928, "900 K": -642}, "c": {"600 K": -879, "900 K": -592}}, "undoped_conductivity_over_relaxation_time_1e18_per_ohm_m_s": {"600 K": 6.1e-05, "900 K": 0.0057}, "undoped_conductivity_over_relaxation_time_by_axis_1e18_per_ohm_m_s": {"a": {"600 K": 5.4e-05, "900 K": 0.0049}, "b": {"600 K": 6.8e-05, "900 K": 0.0065}, "c": {"600 K": 6e-05, "900 K": 0.0057}}, "undoped_carriers_of_each_sign_per_cm3": {"600 K": 730000000000000.0, "900 K": 7.1e+16}, "fermi_level_above_the_conduction_band_bottom_eV": {"300 K": [-0.04, 0.03, 0.2, null], "600 K": [-0.14, -0.01, 0.19, null], "900 K": [-0.26, -0.08, 0.17, null]}, "conductivity_mass_in_electron_masses": {"300 K": [0.37, 0.37, 0.4, null], "600 K": [0.38, 0.38, 0.41, null], "900 K": [0.4, 0.4, 0.42, null]}, "seebeck_mass_in_electron_masses": {"300 K": [0.36, 0.37, 0.37, null], "600 K": [0.37, 0.37, 0.38, null], "900 K": [0.38, 0.38, 0.39, null]}, "highest_power_factor_over_relaxation_time_1e10_W_per_m_K2_s": {"300 K": 2.5, "600 K": 6.9, "900 K": 13}, "doping_at_that_power_factor_per_cm3": {"300 K": 2e+19, "600 K": 5e+19, "900 K": 1e+20}, "seebeck_coefficient_at_that_power_factor_microvolt_per_K": {"300 K": -133, "600 K": -134, "900 K": -134}, "gap_of_these_bands_eV": 1.18}, "structure": {"cell": {"a": 9.841, "b": 6.78, "c": 5.134}, "sites": [["Ag", "8b", 0.1498, 0.093, 0], ["Ge", "4a", 0, 0.3605, 0.502], ["O", "4a", 0, 0.4026, 0.1563], ["O", "8b", 0.1485, 0.2372, 0.5809]], "relaxed_in": "r²SCAN", "starting_structure": "a calculated one from the Open Quantum Materials Database"}, "ground_state": {"method": "r²SCAN", "program": "dft", "energy_above_hull_meV_per_atom": 41, "magnetic_order": "none"}, "notes_on_the_results": {"notes": ["The bands are r²SCAN's, corrected by a fit to HSE06's own levels at 42 k-points. Near the edges the fit misses a point that is left out of it by about 6 meV, on average.", "The bands have a gap of 1.18 eV, against a gap of 0.23 eV in r²SCAN with spin–orbit coupling.", "Within 0.3 eV of their bottom, the conduction bands have minima at Γ (one valley).", "The undoped values hang on the gap, and the coefficient above all on the assumption that electrons and holes have the same relaxation time. At 600 and 900 K they hold only for a perfect crystal, since a real one's defects can outnumber so few carriers. At 600 K the coefficient can be tens of μV/K off, since the sums count no state over 18 kT from the Fermi level. At 300 K the gap is too wide for the sums to give them.", "A null Seebeck coefficient at one doping is where the Fermi level would lie over 0.5 eV beyond the gap, which wasn't calculated.", "The remaining notes are on the crystal's structure and ground state.", "Another structure of this formula, one from the Materials Project in space group P2_12_12_1, lies 26 meV per atom below the crystal."]}, "run_times": {"this_property": ["r²SCAN+SOC single point with band energies, 6 runs (12 atoms, 96 k-points): from 15 s (bands at 12 k-points) to 29 s (bands at 58 k-points) on 16 vCPUs (AMD EPYC), summing to 2.2 min.", "Gaussian-process model of a hybrid's correction to the bands, 3 runs: 1 to 2 s each on 4 vCPUs (AMD EPYC), summing to 4 s.", "HSE06+SOC single point with band energies, 3 runs (12 atoms, 36 k-points, light settings): from 1.9 min (bands at 9 k-points) to 2.0 min (bands at 12 k-points) on 16 vCPUs (AMD EPYC), summing to 5.9 min.", "BoltzTraP2, band interpolation and Boltzmann transport (12 atoms, 14 bands, 164 irreducible k-points): 6 s on 4 vCPUs (AMD EPYC).", "BoltzTraP2, band interpolation and search for valleys (12 atoms, 14 bands, 164 irreducible k-points): 3 s on 4 vCPUs (AMD EPYC).", "Together these used 2.2 vCPU-hours."]}}